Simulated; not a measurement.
{"material": "amorphous SiO₂/largely crystalline HfO₂ with an oxide layer of 75% Zr and 25% Ce", "family": "dipole layers between amorphous silica and largely crystalline hafnia", "design": {"dopant": "Ce", "codopant": "Zr", "share": 75}, "added_cations_1e14_per_cm2": {"Ce": 1.81, "Zr": 5.44}, "method": "Learned potentials made this structure. NEP89 quenched the two films, and PET-MAD relaxed them, and then, with every mass set to 25 u, melted the middle of the stack at 5000 K, held it at 3200 K for 4.5 ps, cooled it to 1400 K in 9 ps and then to 100 K, and relaxed it. r²SCAN at 500 eV (PAW, Γ point, dipole correction) then relaxed it for up to 12 steps, towards 0.12 eV/Å. Atoms tagged 0 stayed where the potentials put them, and those tagged 2 moved as one body. The undoped stacks' and crystalline oxides' values were calculated beforehand in the DFT code, with the same PAW files. A threshold shift is the vacuum step of a blank, which is the same stack with a layer of HfO₂, less this stack's.", "check_against_measurements": "This method missed its check: for six elements, differences between mean shifts were 0.32 V off, where 0.25 was allowed and predicting no change gives 0.44. That supports a large change's direction, and not its size. The other quantities are unchecked. No measured shift was compared for Ce. No measured shift was compared for Zr.", "limits": "There is no silicon channel, gate metal or fixed charge, and the layer was put at the interface by hand. The potentials have no explicit long-range electrostatics. PET-MAD's energies favour large dipoles more than r²SCAN's do, so it probably exaggerates differences between layers. The slab's free faces can set its gap. The melt's height is fixed by an assumed volume for each oxide, which the added thickness mostly repeats.", "note": "This is one small glass. Its step scatters from glass to glass by 0.6 to 1.2 V, depending on the layer, so only the mean of many is a prediction. A state's shares are as the DFT code divides it among the atoms, and another division would give other shares.", "zero_of_the_shifts": "The blank only adds HfO₂ to HfO₂, which should shift nothing, yet its vacuum step lies 0.26 ± 0.05 V from that of the stack with no layer, for an unknown cause. So the zero of these shifts is unsure by about that much, and those from the blank were mostly more negative than the measured ones.", "threshold_shift_of_all_cells_V": {"mean": -0.289, "standard_error": 0.06, "cells": 124, "mean_from_the_stack_with_no_layer": -0.02}, "r2SCAN": {"vacuum_step_hafnia_less_silica_eV": -0.932, "slab_gap_eV": 1.739, "highest_filled_state_shares": {"Si": 0.0, "O": 0.95, "Hf": 0.05, "Zr": 0.0, "Ce": 0.0}, "lowest_empty_state_shares": {"Si": 0.0, "O": 0.03, "Hf": 0.0, "Zr": 0.0, "Ce": 0.96}, "threshold_shift_V": -0.441, "largest_force_left_eV_per_angstrom": 0.12, "dopants": {"Ce": {"effective_coordination_number": 4.5, "oxygen_bond_angstrom": 2.199, "share_of_its_oxygens_on_Si": 0.22, "share_of_its_oxygens_on_Hf": 0.33}, "Zr": {"effective_coordination_number": 4.57, "oxygen_bond_angstrom": 2.041, "share_of_its_oxygens_on_Si": 0.22, "share_of_its_oxygens_on_Hf": 0.48}}, "Si_O_Si_bridges": 45, "oxygens_on_one_Si": 6, "O_O_bonds": 0}, "structure_from_the_learned_potentials": {"cell_angstrom": [10.5, 10.5, 29.0], "elements": "Si Si Si O Si O Si O O O O Si Si Si Si O O Si O Si Si O O Si O Si O O Si O O Si O Si O Si Si O Si Si Si O O O O O O O O Si O O O O Si O O O O O O O O O O O O O O O O O O Hf Hf O O O O O O O O O Hf O O O O O O O O Hf O O O Hf O Hf O O Hf O Hf Hf Hf O O O Hf O O Hf Hf O O Hf O O Hf Hf O O O Hf Hf O O Hf Hf O Hf O O O O Hf Hf O O Hf O O O O Zr Ce Zr O Zr Zr O O O O O O Zr O O O Ce O O O Zr O", "tags": "101111000111011101011101101001101000010001110000010101001001000001010111211112112111222122212111221211221122222222112222112121111211212112121221111111111111111111111111", "positions_angstrom": [[3.335, 5.552, 11.031], [4.583, 10.281, 6.016], [5.624, 7.266, 11.088], [8.951, 2.286, 11.945], [10.344, 8.739, 11.767], [8.59, 3.796, 9.853], [7.96, 3.932, 8.402], [3.571, 0.845, 5.258], [2.392, 4.998, 7.52], [2.09, 2.344, 11.972], [5.834, 6.795, 9.562], [8.453, 6.472, 11.71], [2.43, 1.911, 5.775], [3.075, 1.249, 11.392], [4.951, 3.074, 10.304], [2.9, 0.859, 9.816], [4.439, 0.126, 7.619], [1.426, 3.779, 12.376], [9.932, 1.533, 7.275], [9.263, 3.752, 11.268], [8.656, 0.784, 11.274], [0.32, 8.82, 16.444], [4.771, 2.489, 8.797], [2.139, 9.615, 13.539], [6.305, 3.62, 10.889], [3.667, 1.329, 8.421], [2.936, 6.47, 9.75], [2.744, 3.464, 5.347], [8.448, 7.494, 6.573], [5.248, 8.806, 11.141], [3.194, 0.008, 12.476], [3.612, 7.319, 6.303], [2.292, 5.138, 12.188], [7.721, 10.218, 5.835], [0.664, 5.128, 5.654], [2.115, 6.365, 8.352], [6.062, 6.389, 8.042], [7.128, 0.575, 11.701], [2.249, 4.91, 5.896], [8.604, 1.15, 8.128], [9.87, 1.815, 5.671], [3.755, 4.134, 10.388], [10.483, 8.482, 10.17], [8.788, 6.506, 10.114], [9.361, 3.34, 5.333], [0.924, 1.578, 5.206], [7.606, 2.42, 7.943], [9.434, 7.773, 7.851], [8.337, 8.736, 5.533], [9.948, 7.257, 9.26], [4.711, 6.505, 7.182], [4.62, 1.819, 11.402], [7.852, 10.403, 7.447], [9.615, 10.18, 11.951], [9.651, 4.77, 6.077], [9.295, 4.494, 7.65], [0.613, 6.238, 8.898], [6.132, 10.405, 5.49], [3.072, 6.178, 5.247], [8.587, 4.907, 12.225], [4.128, 8.732, 5.717], [7.008, 7.414, 7.267], [8.808, 6.131, 5.743], [6.715, 4.896, 8.031], [2.352, 7.602, 7.313], [1.285, 8.749, 12.455], [8.712, 0.802, 5.091], [9.482, 7.508, 12.411], [2.51, 1.845, 7.402], [8.93, 0.842, 9.682], [6.959, 6.952, 11.955], [0.325, 3.964, 11.195], [8.571, 1.744, 23.835], [2.995, 6.979, 19.773], [8.337, 10.471, 19.691], [4.308, 7.006, 18.21], [6.137, 9.117, 14.0], [8.541, 3.495, 21.881], [2.56, 5.599, 15.624], [9.621, 0.107, 18.099], [0.886, 8.73, 23.909], [4.419, 8.666, 20.236], [7.184, 1.776, 19.826], [1.891, 5.203, 19.973], [4.695, 5.232, 22.365], [8.574, 8.737, 23.845], [8.538, 10.484, 21.889], [6.854, 7.016, 18.263], [5.815, 3.486, 22.069], [3.325, 1.737, 23.847], [8.544, 6.994, 21.879], [4.414, 1.78, 20.243], [0.571, 6.989, 22.08], [3.098, 3.524, 19.702], [9.67, 3.456, 18.474], [9.668, 5.257, 20.235], [3.326, 8.728, 23.835], [7.285, 6.986, 23.461], [7.235, 3.8, 17.864], [9.951, 5.241, 22.366], [3.179, 2.774, 15.675], [10.255, 4.899, 16.459], [7.279, 3.49, 23.461], [3.292, 6.966, 21.887], [8.25, 7.026, 19.783], [2.961, 10.496, 19.793], [9.951, 8.736, 22.378], [3.285, 10.489, 21.89], [3.286, 3.477, 21.881], [3.324, 5.224, 23.841], [9.952, 1.738, 22.373], [0.884, 1.738, 23.903], [0.882, 5.238, 23.899], [7.282, 10.488, 23.469], [5.676, 8.721, 18.564], [1.651, 6.963, 18.153], [0.563, 3.488, 22.083], [2.036, 10.484, 23.478], [6.136, 8.734, 23.893], [0.564, 10.485, 22.095], [8.227, 3.555, 19.84], [5.72, 5.317, 18.436], [6.13, 5.237, 23.89], [1.686, 3.566, 18.008], [8.572, 5.245, 23.832], [0.388, 5.337, 18.534], [5.627, 1.578, 18.542], [9.685, 8.829, 20.16], [7.163, 8.795, 20.028], [2.034, 6.98, 23.472], [0.455, 8.688, 18.432], [1.909, 8.723, 19.959], [4.694, 1.738, 22.371], [1.928, 1.84, 19.982], [6.132, 1.743, 23.894], [9.714, 1.64, 20.236], [9.634, 6.994, 18.348], [4.702, 8.732, 22.368], [0.463, 1.754, 18.578], [5.81, 10.487, 22.084], [7.118, 5.224, 20.015], [2.035, 3.484, 23.47], [5.817, 6.982, 22.07], [4.432, 5.237, 20.138], [4.393, 10.476, 18.413], [8.363, 10.464, 15.322], [10.253, 0.029, 15.811], [6.658, 2.93, 13.013], [1.562, 3.858, 15.752], [5.804, 1.668, 16.533], [5.014, 3.408, 15.764], [5.516, 10.172, 12.578], [0.864, 3.688, 13.863], [1.595, 0.054, 18.22], [1.129, 0.092, 14.311], [5.282, 5.332, 16.39], [4.498, 6.347, 11.796], [5.746, 1.168, 14.043], [8.815, 3.537, 16.493], [5.358, 8.764, 16.494], [10.416, 2.112, 16.387], [4.581, 3.422, 18.217], [3.864, 7.165, 15.861], [5.107, 3.91, 13.817], [6.916, 10.373, 18.05], [7.549, 3.372, 14.982], [6.425, 10.354, 15.63], [3.112, 8.697, 14.419]]}, "structure_after_r2SCAN": {"cell_angstrom": [10.5, 10.5, 29.0], "elements": "Si Si Si O Si O Si O O O O Si Si Si Si O O Si O Si Si O O Si O Si O O Si O O Si O Si O Si Si O Si Si Si O O O O O O O O Si O O O O Si O O O O O O O O O O O O O O O O O O Hf Hf O O O O O O O O O Hf O O O O O O O O Hf O O O Hf O Hf O O Hf O Hf Hf Hf O O O Hf O O Hf Hf O O Hf O O Hf Hf O O O Hf Hf O O Hf Hf O Hf O O O O Hf Hf O O Hf O O O O Zr Ce Zr O Zr Zr O O O O O O Zr O O O Ce O O O Zr O", "tags": "101111000111011101011101101001101000010001110000010101001001000001010111211112112111222122212111221211221122222222112222112121111211212112121221111111111111111111111111", "positions_angstrom": [[3.402, 5.671, 11.004], [4.583, 10.281, 6.016], [5.667, 7.405, 11.058], [9.037, 2.36, 11.934], [10.329, 8.806, 11.772], [8.617, 3.81, 9.843], [7.96, 3.932, 8.402], [3.571, 0.845, 5.258], [2.392, 4.998, 7.52], [2.056, 2.491, 11.911], [5.852, 6.849, 9.555], [8.463, 6.54, 11.705], [2.43, 1.911, 5.775], [3.045, 1.385, 11.362], [4.978, 3.144, 10.271], [2.887, 0.905, 9.812], [4.439, 0.126, 7.619], [1.436, 3.936, 12.356], [9.932, 1.533, 7.275], [9.29, 3.832, 11.251], [8.641, 0.872, 11.281], [0.245, 9.221, 16.413], [4.771, 2.489, 8.797], [2.095, 9.847, 13.519], [6.352, 3.655, 10.844], [3.667, 1.329, 8.421], [2.946, 6.557, 9.727], [2.744, 3.464, 5.347], [8.448, 7.494, 6.573], [5.353, 8.963, 11.113], [3.162, 0.159, 12.446], [3.612, 7.319, 6.303], [2.369, 5.239, 12.158], [7.721, 10.218, 5.835], [0.664, 5.128, 5.654], [2.115, 6.365, 8.352], [6.062, 6.389, 8.042], [7.108, 0.758, 11.719], [2.249, 4.91, 5.896], [8.604, 1.15, 8.128], [9.87, 1.815, 5.671], [3.858, 4.282, 10.328], [10.501, 8.514, 10.181], [8.8, 6.544, 10.113], [9.361, 3.34, 5.333], [0.924, 1.578, 5.206], [7.606, 2.42, 7.943], [9.434, 7.773, 7.851], [8.337, 8.736, 5.533], [9.966, 7.286, 9.264], [4.711, 6.505, 7.182], [4.584, 1.946, 11.392], [7.852, 10.403, 7.447], [9.539, 10.213, 11.948], [9.651, 4.77, 6.077], [9.295, 4.494, 7.65], [0.617, 6.247, 8.908], [6.132, 10.405, 5.49], [3.072, 6.178, 5.247], [8.564, 4.967, 12.207], [4.128, 8.732, 5.717], [7.008, 7.414, 7.267], [8.808, 6.131, 5.743], [6.715, 4.896, 8.031], [2.352, 7.602, 7.313], [1.25, 8.905, 12.495], [8.712, 0.802, 5.091], [9.511, 7.547, 12.417], [2.51, 1.845, 7.402], [8.915, 0.865, 9.687], [6.982, 7.057, 11.944], [0.33, 4.167, 11.187], [8.507, 2.174, 23.79], [2.945, 7.396, 19.733], [8.293, 10.9, 19.646], [4.27, 7.402, 18.161], [6.173, 9.35, 14.024], [8.476, 3.925, 21.836], [2.568, 5.952, 15.6], [9.575, 0.544, 18.05], [0.822, 9.16, 23.864], [4.361, 9.08, 20.189], [7.137, 2.206, 19.748], [1.842, 5.615, 19.926], [4.631, 5.662, 22.32], [8.51, 9.167, 23.8], [8.474, 10.914, 21.844], [6.814, 7.437, 18.238], [5.751, 3.916, 22.024], [3.261, 2.167, 23.802], [8.479, 7.425, 21.834], [4.365, 2.202, 20.184], [0.506, 7.419, 22.035], [3.061, 3.942, 19.653], [9.646, 3.866, 18.423], [9.616, 5.675, 20.177], [3.262, 9.158, 23.79], [7.22, 7.416, 23.416], [7.23, 4.254, 17.808], [9.886, 5.671, 22.321], [3.21, 3.159, 15.653], [10.254, 5.29, 16.402], [7.215, 3.92, 23.416], [3.227, 7.396, 21.842], [8.209, 7.45, 19.743], [2.911, 10.917, 19.747], [9.887, 9.166, 22.333], [3.221, 10.919, 21.845], [3.222, 3.907, 21.836], [3.26, 5.654, 23.796], [9.887, 2.168, 22.328], [0.82, 2.169, 23.858], [0.817, 5.668, 23.854], [7.218, 10.918, 23.424], [5.634, 9.132, 18.548], [1.605, 7.383, 18.123], [0.499, 3.918, 22.038], [1.971, 10.914, 23.434], [6.071, 9.164, 23.848], [0.5, 10.916, 22.05], [8.196, 3.977, 19.792], [5.7, 5.732, 18.421], [6.066, 5.667, 23.846], [1.67, 3.975, 17.961], [8.507, 5.675, 23.787], [0.355, 5.758, 18.483], [5.576, 1.981, 18.489], [9.629, 9.252, 20.108], [7.114, 9.226, 19.995], [1.97, 7.41, 23.427], [0.406, 9.096, 18.4], [1.857, 9.147, 19.916], [4.63, 2.168, 22.326], [1.879, 2.262, 19.94], [6.068, 2.173, 23.849], [9.659, 2.067, 20.19], [9.591, 7.406, 18.305], [4.638, 9.162, 22.324], [0.424, 2.169, 18.545], [5.746, 10.917, 22.04], [7.067, 5.638, 19.988], [1.971, 3.914, 23.425], [5.752, 7.412, 22.025], [4.381, 5.66, 20.094], [4.345, 10.884, 18.365], [8.353, 10.921, 15.248], [10.243, 0.437, 15.769], [6.698, 3.101, 13.001], [1.58, 4.226, 15.73], [5.787, 2.06, 16.473], [5.043, 3.818, 15.723], [5.491, 10.329, 12.586], [0.88, 3.892, 13.846], [1.554, 0.47, 18.166], [1.115, 0.382, 14.251], [5.321, 5.758, 16.332], [4.504, 6.54, 11.776], [5.712, 1.377, 13.999], [8.813, 3.939, 16.449], [5.325, 9.161, 16.48], [10.416, 2.515, 16.349], [4.572, 3.846, 18.169], [3.934, 7.51, 15.83], [5.137, 4.14, 13.741], [6.871, 10.776, 17.996], [7.51, 3.71, 14.968], [6.431, 10.714, 15.62], [3.105, 8.991, 14.411]]}, "run_times": ["melt and quench of 2 cells with the learned potential PET-MAD, 64 runs (168 atoms): 2,177 to 7,781 s each on 4 vCPUs (AMD EPYC, Intel Xeon).", "r²SCAN relaxation, 128 runs (168 atoms): 385 to 3,536 s each on 16 vCPUs (AMD EPYC, Intel Xeon).", "HSE06 single point, 4 runs (168 atoms): 550 to 2,776 s each on 16 vCPUs (AMD EPYC, Intel Xeon)."]}